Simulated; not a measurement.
{"formula": "La2Ir4GaAs3", "space_group": "P-4m2", "property": "orbital make-up of the electronic states", "method": {"name": "r²SCAN, with Löwdin's projections of the states", "program": "our DFT code", "known_error": "In our tests on 61 crystals, our DFT code and VASP agreed within 0.05 eV on a centre and 1 point on a share nine times in ten, but another choice of orbitals often changes a share by 10 to 60% of itself, and typically moves a centre by 0.1 eV, or by 0.3 for an early metal's d and 0.7 for a metal's p."}, "notes": ["Our DFT code projects the states on free atoms' orbitals, made orthogonal by Löwdin's method, and our own script averages over energy, so counts and shares are approximate.", "A shell's centre is the mean energy of the middle 80% of its filled states, over all its element's atoms, and its marks are the means around their 10% and 90% points. Its count includes its share of the bonds, so a formally empty shell has one too.", "Energies are from the Fermi level, and states are counted down to −12 eV, or −17 for La 5d, Ga 4s, Ga 4p, As 4s and As 4p. A shell may have gaps between its marks, so its centre is a mean and needn't be a level. Weight in a distant band can pull a mark far out, and the centre too.", "Densities of states are of both spins, and are converged to about 5%, except beside narrow peaks and in dips. Those at the Fermi level are averaged over about 0.1 eV, so beside a steep edge they take in its tail.", "The rest of the states lies in shells that aren't named, such as most elements' outer s, or in no orbital, as between the atoms. Most metals' empty p shells aren't projected on, so their neighbours' counts and shares take in part of that weight.", "The d shell of La is wide enough to take in part of the neighbours' states, so its weight in the filled states and at the Fermi level can be too high.", "The f shell of La is empty in the free atom, so its count is mixed in from other states, and its weight in the filled states and at the Fermi level depends much on the projection.", "These states are calculated without spin–orbit coupling, which would split Ir 5d."], "values": {"filled_shells": {"La 5d": {"electrons_per_atom": 2.2, "centre_eV": -3.06, "lower_mark_eV": null, "upper_mark_eV": -0.4}, "La 4f": {"electrons_per_atom": 0.2, "centre_eV": -2.09, "lower_mark_eV": -5.2, "upper_mark_eV": -0.3}, "Ir 5d": {"electrons_per_atom": 7.9, "centre_eV": -3.19, "lower_mark_eV": -5.6, "upper_mark_eV": -1.3}, "Ga 4s": {"electrons_per_atom": 1.2, "centre_eV": -7.13, "lower_mark_eV": -8.9, "upper_mark_eV": -2.3}, "Ga 4p": {"electrons_per_atom": 2.0, "centre_eV": -3.63, "lower_mark_eV": null, "upper_mark_eV": -0.5}, "As 4s": {"electrons_per_atom": 1.5, "centre_eV": -12.41, "lower_mark_eV": -13.1, "upper_mark_eV": -6.9}, "As 4p": {"electrons_per_atom": 3.4, "centre_eV": -4.99, "lower_mark_eV": -7.1, "upper_mark_eV": -1.4}}, "states_at_the_fermi_level_per_eV_per_atom": 0.57, "mean_states_per_eV_per_atom_in_ranges_from_the_fermi_level": {"−1.5 to 0 eV": 0.51, "−0.3 to 0 eV": 0.45, "0 to 0.3 eV": 0.62, "0 to 1.5 eV": 0.45}, "shares_at_the_fermi_level_percent": {"Ir 5d": 34, "La 5d": 27, "As 4p": 14, "Ga 4p": 10, "La 4f": 4, "As 4s": 3, "Ga 4s": 2, "the rest": 7}, "states_at_the_fermi_level_per_eV_per_atom_of_its_element": {"La 5d": 0.77, "La 4f": 0.11, "Ir 5d": 0.48, "Ga 4s": 0.088, "Ga 4p": 0.56, "As 4s": 0.05, "As 4p": 0.26}}, "structure": {"cell": {"a": 4.245, "c": 10.308}, "sites": [["La", "2g", 0, 0.5, 0.2546], ["Ir", "1a", 0, 0, 0], ["Ir", "1b", 0.5, 0.5, 0], ["Ir", "2g", 0, 0.5, 0.628], ["Ga", "1c", 0.5, 0.5, 0.5], ["As", "1d", 0, 0, 0.5], ["As", "2g", 0, 0.5, 0.864]], "relaxed_in": "r²SCAN", "starting_structure": "a calculated one from the Alexandria database"}, "ground_state": {"method": "r²SCAN", "program": "our DFT code", "energy_above_hull_meV_per_atom": 30, "magnetic_order": "none"}, "notes_on_the_results": {"notes": ["Part of La 5d lies far down, among the s bands, which pull its lower mark down to −8.8 eV, so that isn't given as a value.", "Part of Ga 4p lies far down, among the s bands, which pull its lower mark down to −9.2 eV, so that isn't given as a value.", "Within 1.5 eV of the Fermi level the density of states, per eV and atom and averaged over about 0.1 eV, is highest (0.68) at +0.45 eV. It stays above half of that from −0.33 to +0.78 eV. Within 1.5 eV of the Fermi level it is lowest (0.27) at +0.95 eV."]}, "run_times": {"this_property": ["Our DFT code, r²SCAN single point with density of states (10 atoms, 324 k-points, 1,792-point k-mesh for the density of states): 40 s on 16 vCPUs (AMD EPYC)."]}}